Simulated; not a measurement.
{"formula": "C16H30Al2N2O2", "space_group": "P-1", "property": "Bader charges", "method": {"name": "r²SCAN+rVV10, with Bader's analysis of the density", "program": "our DFT code", "known_error": "In our tests on over 100 crystals, our DFT code's and VASP's mean charges of an element differed by 0.01 e in the median, and by about 0.3 e at most, in perchlorates, where our DFT code's match a calculation with all the electrons."}, "notes": ["Sites are numbered by element in the order of the structure's list, and are given only where an element's atoms differ by 0.05 e or more.", "A Bader charge is not an oxidation state: in a salt it's usually smaller, and in an alloy it also counts how the atoms share the space.", "Our own script averages the atoms' charges, and gives any maximum of the density on a bond between two like atoms of a non-metal or metalloid to those atoms.", "The remaining notes are on the crystal's structure and ground state.", "In a crystal of molecules, the gap in r²SCAN+rVV10 was typically 35 to 45% narrower than by G₀W₀ in our tests."], "structure": {"cell": {"a": 5.637, "b": 8.348, "c": 10.632, "alpha": 67.82, "beta": 80.47, "gamma": 72.55}, "sites": [["N", "2i", 0.128, 0.4364, 0.1698], ["H", "2i", -0.0118, 0.1151, 0.2451], ["H", "2i", 0.09, 0.1664, 0.6599], ["H", "2i", 0.1631, 0.6163, 0.9], ["H", "2i", 0.1682, 0.3725, 0.6007], ["H", "2i", 0.1693, 0.9065, 0.9766], ["H", "2i", 0.1344, 0.6828, 0.5829], ["H", "2i", 0.1947, 0.392, 0.9235], ["H", "2i", 0.1838, 0.1438, 0.0961], ["H", "2i", 0.2176, 0.8907, 0.5075], ["H", "2i", 0.281, 0.2059, 0.754], ["H", "2i", 0.3053, -0.0082, 0.2526], ["H", "2i", 0.3652, 0.7068, 0.4501], ["H", "2i", 0.4219, 0.7233, 0.974], ["H", "2i", 0.4327, 0.8576, 0.0651], ["H", "2i", 0.4817, 0.9292, 0.6349], ["Al", "2i", 0.1786, 0.6327, 0.206], ["C", "2i", 0.0591, 0.5154, 0.9272], ["C", "2i", 0.1177, 0.269, 0.6925], ["C", "2i", 0.1782, 0.121, 0.2043], ["C", "2i", 0.2447, 0.2667, 0.2296], ["C", "2i", 0.3096, 0.7959, 0.0396], ["C", "2i", 0.2878, 0.7456, 0.5389], ["C", "2i", 0.4318, 0.2128, 0.3225], ["C", "2i", 0.485, 0.6739, 0.6384], ["O", "2i", 0.4305, 0.4989, 0.3171]], "relaxed_in": "r²SCAN+rVV10", "starting_structure": "a measured one from the Crystallography Open Database"}, "values": {"mean_charges_e": {"N": -1.48, "H": 0.02, "Al": 2.44, "C": 0.01, "O": -1.38}, "charges_of_unlike_sites_e": {"H1": 0.05, "H2": -0.02, "H3": 0.04, "H4": 0.0, "H5": 0.0, "H6": 0.05, "H7": 0.03, "H8": 0.05, "H9": 0.02, "H10": -0.01, "H11": 0.04, "H12": 0.07, "H13": -0.02, "H14": -0.01, "H15": 0.05, "C1": 0.35, "C2": -0.74, "C3": -0.03, "C4": 0.61, "C5": -0.75, "C6": -0.04, "C7": -0.04, "C8": 0.72}, "mean_basin_volumes_Å3": {"N": 13.6, "H": 6.6, "Al": 4.5, "C": 10.8, "O": 16.7}}, "ground_state": {"method": "r²SCAN+rVV10", "program": "our DFT code", "energy_above_hull_meV_per_atom": 193, "magnetic_order": "none"}, "notes_on_the_results": {"notes": ["The remaining notes are on the crystal's structure and ground state.", "Its volume ends 7% smaller than in the measured structure from which it began. The calculation leaves out thermal and zero-point expansion."]}, "run_times": {"this_property": ["Our DFT code, r²SCAN+rVV10 single point with Bader charges (52 atoms, 112 k-points): 27 s on 16 vCPUs (AMD EPYC)."]}}